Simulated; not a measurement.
{"formula": "C5H5AgO4", "space_group": "C2/c", "property": "orbital make-up of the electronic states", "method": {"name": "r²SCAN+rVV10, with Löwdin's projections of the states", "program": "our DFT code", "known_error": "In our tests on 61 crystals, our DFT code and VASP agreed within 0.05 eV on a centre and 1 point on a share nine times in ten, but another choice of orbitals often changes a share by 10 to 60% of itself, and typically moves a centre by 0.1 eV, or by 0.3 for an early metal's d and 0.7 for a metal's p."}, "notes": ["Our DFT code projects the states on free atoms' orbitals, made orthogonal by Löwdin's method, and our own script averages over energy, so counts and shares are approximate.", "A shell's centre is the mean energy of the middle 80% of its filled states, over all its element's atoms, and its marks are the means around their 10% and 90% points. Its count includes its share of the bonds, so a formally empty shell has one too.", "Energies are from the valence-band top, and states are counted down to −12 eV. A shell may have gaps between its marks, so its centre is a mean and needn't be a level. Weight in a distant band can pull a mark far out, and the centre too.", "The shares of the highest filled and the lowest empty state are means over any states that are degenerate with them. Those within 0.3 eV can differ, since a flatter band nearby can outweigh that state.", "The remaining notes are on the crystal's structure and ground state.", "r²SCAN+rVV10 puts Cu's and Ag's filled d levels too high, so such a compound's gap is typically 0.6 to 1.1 eV too narrow, and can close."], "caution": "Some of these results are doubtful; see the notes after them.", "values": {"filled_shells": {"Ag 4d": {"electrons_per_atom": 9.9, "centre_eV": -2.18, "lower_mark_eV": -3.7, "upper_mark_eV": -1.0}, "H 1s": {"electrons_per_atom": 0.7, "centre_eV": -6.25, "lower_mark_eV": -10.6, "upper_mark_eV": -3.5}, "C 2p": {"electrons_per_atom": 2.4, "centre_eV": -6.28, "lower_mark_eV": -10.2, "upper_mark_eV": -3.4}, "O 2p": {"electrons_per_atom": 4.6, "centre_eV": -4.76, "lower_mark_eV": -8.8, "upper_mark_eV": -1.7}}, "shares_within_0.3_eV_of_the_valence_band_top_percent": {"Ag 4d": 60, "O 2p": 35, "C 2p": 1, "the rest": 3}, "shares_within_0.3_eV_of_the_conduction_band_bottom_percent": {"O 2p": 15, "C 2p": 9, "Ag 4d": 7, "H 1s": 4, "the rest": 65}, "shares_of_the_highest_filled_state_percent": {"Ag 4d": 59, "O 2p": 38, "C 2p": 1, "the rest": 2}, "shares_of_the_lowest_empty_state_percent": {"O 2p": 14, "Ag 4d": 9, "C 2p": 5, "H 1s": 3, "the rest": 69}}, "structure": {"cell": {"a": 23.092, "b": 5.409, "c": 9.851, "beta": 104.58}, "sites": [["Ag", "8f", 0.0186, 0.2044, 0.4427], ["H", "8f", 0.0821, 0.4076, 0.2383], ["H", "8f", 0.1651, 0.4587, 0.982], ["H", "8f", 0.1878, 0.39, 0.3436], ["H", "8f", 0.1946, 0.06, 0.9118], ["H", "8f", 0.2444, 0.2377, 0.8403], ["C", "8f", 0.065, 0.2557, 0.8433], ["C", "8f", 0.1038, 0.4169, 0.7744], ["C", "8f", 0.1667, 0.4443, 0.8728], ["C", "8f", 0.1622, 0.1384, 0.6954], ["C", "8f", 0.1976, 0.2103, 0.8399], ["O", "8f", 0.0361, 0.3662, 0.9186], ["O", "8f", 0.0667, 0.0276, 0.8245], ["O", "8f", 0.1137, 0.2879, 0.654], ["O", "8f", 0.1723, -0.0216, 0.6194]], "relaxed_in": "r²SCAN+rVV10", "starting_structure": "a measured one from the Crystallography Open Database"}, "ground_state": {"method": "r²SCAN+rVV10", "program": "our DFT code", "energy_above_hull_meV_per_atom": 204, "magnetic_order": "none"}, "notes_on_the_results": {"notes": ["What a shell has below the lowest energy that is counted, as in the 2s bands of N, O and F, is left out, so its count can be short. That limit may run through a band here, so the marks and centres of H 1s and C 2p may depend on it.", "The rest of the states lies in shells that aren't named, such as most elements' outer s, or in no orbital, as between the atoms. At the conduction-band bottom it is so large that the named shells are a poor description. Most metals' empty p shells aren't projected on, so their neighbours' counts and shares take in part of that weight.", "The remaining notes are on the crystal's structure and ground state.", "Its volume ends 7% smaller than in the measured structure from which it began. The calculation leaves out thermal and zero-point expansion."]}, "run_times": {"this_property": ["Our DFT code, r²SCAN+rVV10 single point with density of states (60 atoms, 75 k-points, 726-point k-mesh for the density of states): 3.5 min on 16 vCPUs (AMD EPYC)."]}}